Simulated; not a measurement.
{"formula": "V5Zn", "space_group": "Cmmm", "property": "electric field gradients and quadrupole couplings", "method": {"name": "r²SCAN", "program": "dft", "known_error": "In our tests on 74 crystals, 83 quadrupole couplings of various elements lay typically 10% from the measured ones, and within 25% four times in five, though small ones can be far off."}, "notes": ["The gradients are for atoms at rest. Vzz is the tensor's principal value of largest size. A coupling is the size of eQVzz/h, for the isotope's tabulated quadrupole moment Q (Stone, IAEA, INDC(NDS)-0833, 2021). A site's number counts its element's sites in the structure's order."], "caution": "Some of these results are doubtful; see the notes after them.", "values": {"sites": {"V1": {"Vzz_1e21_V_per_m2": -1.81, "asymmetry": 0.67, "Vzz_axis": "along c", "isotope": "51V", "quadrupole_coupling_size_MHz": 2.28, "highest_NQR_line_MHz": 0.465}, "V2": {"Vzz_1e21_V_per_m2": -2.64, "asymmetry": 0.53, "Vzz_axis": "along a", "isotope": "51V", "quadrupole_coupling_size_MHz": 3.32, "highest_NQR_line_MHz": 0.691}, "V3": {"Vzz_1e21_V_per_m2": -1.34, "asymmetry": 0.78, "Vzz_axis": "along c", "isotope": "51V", "quadrupole_coupling_size_MHz": 1.69, "highest_NQR_line_MHz": 0.338}, "Zn": {"Vzz_1e21_V_per_m2": -5.34, "asymmetry": 0.7, "isotope": "67Zn", "quadrupole_coupling_size_MHz": 15.8, "highest_NQR_line_MHz": 4.38}}}, "structure": {"cell": {"a": 3.071, "b": 4.003, "c": 12.988}, "sites": [["V", "2a", 0, 0, 0], ["V", "4k", 0, 0, 0.331], ["V", "4l", 0, 0.5, 0.1684], ["Zn", "2c", 0.5, 0, 0.5]], "relaxed_in": "r²SCAN", "starting_structure": "a guess, made by putting other elements into another crystal's structure, and relaxing or resizing it with learned potentials"}, "ground_state": {"method": "r²SCAN", "program": "dft", "energy_above_hull_meV_per_atom": 10, "magnetic_order": "none"}, "notes_on_the_results": {"notes": ["By Löwdin's projections, V1's d orbitals hold 4.05 electrons, and dxy + dx²−y² − (dxz + dyz)/2 − dz² is +0.09, with z along the axis of Vzz; V2's d orbitals hold 4.11 electrons, and dxy + dx²−y² − (dxz + dyz)/2 − dz² is −0.04, with z along the axis of Vzz; V3's d orbitals hold 4.03 electrons, and dxy + dx²−y² − (dxz + dyz)/2 − dz² is +0.11, with z along the axis of Vzz. These counts move charge from anions to cations, so they compare only between sites with like neighbours, and to about 0.03 electron. A positive imbalance makes Vzz more positive, but uneven p orbitals, which aren't counted, often outweigh it.", "At Zn, a coarser mesh of k-points may change the gradient by up to a quarter, or by 0.04 × 10²¹ V/m² where it is small."]}, "run_times": {"this_property": ["r²SCAN single point with electric field gradients, 2 runs (6 atoms): 10 s (2,704 k-points) and 14 s (5,120 k-points) on 16 vCPUs (AMD EPYC).", "r²SCAN single point (6 atoms, 1,024 k-points): 32 s on 4 vCPUs (AMD EPYC).", "Together these used 8.5 vCPU-minutes."]}}